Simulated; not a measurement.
{"material": "amorphous Tm₀.₈Ta₀.₂O₁.₇ on 4H-SiC", "family": "amorphous insulators on GaN and silicon carbide", "design": {"channel": "4H-SiC", "host": "Tm", "guest": "Ta", "share": 0.2, "nitrogen": 0}, "what": "one cell of amorphous Tm₀.₈Ta₀.₂O₁.₇", "formula": "Ta7Tm29O61", "method": "Quenched from the melt with the learned potential PET-MAD, which also gave the vibrations, and relaxed with its cell in r²SCAN (our DFT code). The gap with vibrations is from one snapshot, so its difference from the gap at rest is noisy. A gap is at Γ. It passes over one filled level for every 20 anions, and up to as many empty ones that are spread over fewer than ten atoms. The optical permittivity is from r²SCAN in VASP.", "check_against_measurements": {"summary": "Barriers for holes were compared with 18 photoemission values from three groups, mostly of simple oxides on GaN. A change of insulator within one group's values was 0.63 eV off, against 1.03 eV for predicting no change, but among the metal oxides alone it was hardly better than predicting no change. Barriers for electrons failed the same check (1.6 eV off, no better than no change), and oxynitrides, the interface's own dipole and the other properties are unchecked.", "properties": {"barrier for holes": {"bar": "missed, with an error in a change of 0.63 eV, where 0.5 was allowed and predicting no change gives 1.03", "least_change_taken_as_resolved": "0.65 eV"}}, "failed": {"barrier for electrons": "an error in a change of 1.63 eV, against a bar of 0.50 and 1.60 for predicting no change"}}, "known_limit": "Against 12 measured cases on GaN and SiC, ten of this method's conduction edges were within about 0.8 eV, as often high as low. MgO's was about 3 eV too low, and that of an oxide of Al and Ti 1.5 eV too high. So a change in the barrier for electrons between insulators was no better than predicting none. Where our DFT code holds a lanthanide's 4f shell in the core, it uses pslibrary's PAW files with an added f projector. That projector was set by agreement with VASP, so a repeat in VASP isn't wholly independent.", "caveats": ["The learned potential treated Tm as Lu. DFT has Tm with its 4f shell in the core, so the edges leave out any 4f levels.", "By our own rule, a cell is partly crystallised if its cations' strongest Bragg peak is over half a perfect crystal's. Glassy ones have 0.15 to 0.4 of it, and some lie between.", "The hybrid's gaps of these glasses can miss those of real films by about 2 eV either way. Silica's is 9.9 eV against a measured 8.9 (Afanas'ev and Stesmans, 2000), and MgO's barriers on GaN are 2.3 eV for holes and 0.1 for electrons, against a measured 1.2 and 2.8 (Supardan and colleagues, 2019)."], "quench_ps": 13.8, "partly_crystallised": false, "density_g_cm3": 9.118, "optical_permittivity_zz": 3.99, "gap_ev": {"r2scan": 4.245, "hse06": 5.33, "dielectric_dependent_pbe0": 6.099, "dielectric_dependent_pbe0_with_vibrations": 5.983}, "cations": {"Ta": {"anions_around": 5.714, "median_bond_angstrom": 1.968}, "Tm": {"anions_around": 6.69, "median_bond_angstrom": 2.259}}, "largest_force_left_ev_angstrom": 0.015, "structure_from_learned_potential": {"lattice_angstrom": [[10.968, 0.0, 0.0], [0.0, 10.968, 0.0], [0.0, 0.0, 10.968]], "sites_fractional": [["Tm", 0.239, 0.5472, 0.184], ["O", 0.5644, 0.7992, 0.0054], ["Tm", 0.7279, 0.6109, 0.9067], ["O", 0.1576, 0.9367, 0.6324], ["O", 0.057, 0.4394, 0.5572], ["O", 0.7761, 0.9846, 0.0708], ["Tm", 0.9036, 0.8234, 0.4494], ["Ta", 0.649, 0.7464, 0.6647], ["Tm", 0.0808, 0.071, 0.4881], ["Tm", 0.0557, 0.5534, 0.4096], ["Tm", 0.63, 0.4652, 0.6281], ["Tm", 0.8703, 0.8988, 0.9286], ["Tm", 0.1097, 0.0501, 0.7987], ["O", 0.2171, 0.1976, 0.1925], ["O", 0.8935, 0.0182, 0.5724], ["O", 0.585, 0.548, 0.0285], ["Tm", 0.405, 0.0515, 0.2985], ["O", 0.1065, 0.418, 0.0875], ["Ta", 0.8114, 0.1309, 0.6881], ["O", 0.251, 0.0194, 0.4182], ["O", 0.7232, 0.837, 0.5378], ["O", 0.3114, 0.4298, 0.7564], ["O", 0.064, 0.3943, 0.8063], ["O", 0.2051, 0.6576, 0.3457], ["Tm", 0.9282, 0.0238, 0.202], ["O", 0.005, 0.1993, 0.3562], ["Tm", 0.4605, 0.9159, 0.8666], ["Tm", 0.3564, 0.6118, 0.7399], ["O", 0.0952, 0.1719, 0.6521], ["Tm", 0.6853, 0.0101, 0.4153], ["O", 0.4883, 0.2145, 0.2216], ["O", 0.6404, 0.2643, 0.9977], ["O", 0.8976, 0.658, 0.3412], ["O", 0.364, 0.7383, 0.9038], ["O", 0.036, 0.8536, 0.818], ["Tm", 0.6889, 0.8212, 0.1659], ["O", 0.2662, 0.9622, 0.8931], ["O", 0.5956, 0.6283, 0.518], ["O", 0.7713, 0.5924, 0.7076], ["O", 0.9631, 0.4305, 0.2787], ["Tm", 0.1848, 0.3369, 0.6461], ["O", 0.5049, 0.8419, 0.6835], ["O", 0.825, 0.7185, 0.0413], ["O", 0.7174, 0.1806, 0.5387], ["Ta", 0.1205, 0.769, 0.6827], ["O", 0.8051, 0.897, 0.3047], ["O", 0.9622, 0.2136, 0.1141], ["Ta", 0.0788, 0.2917, 0.2195], ["O", 0.2015, 0.4015, 0.3307], ["O", 0.3911, 0.275, 0.9561], ["Tm", 0.7277, 0.5708, 0.37], ["O", 0.163, 0.659, 0.807], ["O", 0.1474, 0.1984, 0.925], ["O", 0.3238, 0.2556, 0.5183], ["O", 0.5646, 0.3191, 0.7443], ["O", 0.2795, 0.7425, 0.6155], ["O", 0.7649, 0.1376, 0.2844], ["Tm", 0.9421, 0.5654, 0.1124], ["O", 0.3875, 0.8411, 0.3931], ["O", 0.7324, 0.8028, 0.805], ["O", 0.6058, 0.6779, 0.2657], ["O", 0.8657, 0.4753, 0.9533], ["Tm", 0.9222, 0.4688, 0.6867], ["O", 0.0377, 0.9246, 0.3514], ["Tm", 0.5125, 0.197, 0.5908], ["Tm", 0.2123, 0.8498, 0.2955], ["Tm", 0.2908, 0.1067, 0.0324], ["O", 0.5351, 0.3622, 0.4765], ["Ta", 0.4544, 0.6651, 0.0352], ["Tm", 0.4434, 0.6657, 0.3733], ["O", 0.7081, 0.413, 0.2591], ["Tm", 0.8207, 0.2985, 0.3762], ["O", 0.2942, 0.9561, 0.1578], ["Tm", 0.6413, 0.1127, 0.1312], ["O", 0.3501, 0.5216, 0.515], ["Ta", 0.3705, 0.3906, 0.4173], ["O", 0.8426, 0.2955, 0.7355], ["O", 0.0109, 0.697, 0.5731], ["Tm", 0.5549, 0.3865, 0.1465], ["O", 0.3416, 0.5243, 0.0164], ["O", 0.5767, 0.9683, 0.2477], ["O", 0.7937, 0.4433, 0.5142], ["O", 0.9151, 0.0847, 0.8348], ["O", 0.5, 0.0626, 0.9863], ["O", 0.5529, 0.6089, 0.76], ["Tm", 0.949, 0.2851, 0.9228], ["O", 0.6723, 0.0897, 0.7725], ["O", 0.4343, 0.1032, 0.7525], ["O", 0.1048, 0.6698, 0.104], ["Tm", 0.1622, 0.8068, 0.9761], ["Tm", 0.2275, 0.3882, 0.9241], ["Ta", 0.5259, 0.2086, 0.8744], ["O", 0.5009, 0.0434, 0.4801], ["O", 0.0258, 0.9296, 0.0522], ["O", 0.3682, 0.7068, 0.1752], ["O", 0.4249, 0.4794, 0.2704], ["Tm", 0.3556, 0.9259, 0.5603]]}, "structure_after_r2scan": {"lattice_angstrom": [[10.736, -0.029, -0.009], [-0.029, 11.187, -0.082], [-0.009, -0.082, 10.831]], "sites_fractional": [["Tm", 0.2239, 0.5483, 0.2134], ["O", 0.5768, 0.7697, 0.0095], ["Tm", 0.7107, 0.6259, 0.9048], ["O", 0.1437, 0.9434, 0.628], ["O", 0.0732, 0.4435, 0.6121], ["O", 0.78, 0.9745, 0.0722], ["Tm", 0.926, 0.7778, 0.4019], ["Ta", 0.6639, 0.7363, 0.6471], ["Tm", 0.0815, 0.0693, 0.4816], ["Tm", 0.0191, 0.5088, 0.4439], ["Tm", 0.6867, 0.4414, 0.629], ["Tm", 0.8579, 0.9078, 0.912], ["Tm", 0.0993, 0.0483, 0.8091], ["O", 0.2217, 0.2449, 0.1327], ["O", 0.8717, 0.0483, 0.5419], ["O", 0.5876, 0.5319, 0.036], ["Tm", 0.4085, 0.0295, 0.31], ["O", 0.0987, 0.4453, 0.1009], ["Ta", 0.8394, 0.1636, 0.6717], ["O", 0.2746, 0.0724, 0.4562], ["O", 0.7613, 0.8196, 0.529], ["O", 0.2962, 0.4363, 0.7904], ["O", 0.0553, 0.3696, 0.858], ["O", 0.1006, 0.6568, 0.3434], ["Tm", 0.9391, 0.0272, 0.1922], ["O", 0.0173, 0.1904, 0.3366], ["Tm", 0.4818, 0.8758, 0.8659], ["Tm", 0.3593, 0.6028, 0.7484], ["O", 0.0395, 0.1716, 0.6541], ["Tm", 0.7094, 0.9952, 0.4231], ["O", 0.4675, 0.1775, 0.1939], ["O", 0.6779, 0.2378, 0.9814], ["O", 0.8342, 0.655, 0.2715], ["O", 0.3651, 0.7112, 0.9321], ["O", 0.025, 0.8561, 0.8087], ["Tm", 0.7106, 0.8076, 0.1686], ["O", 0.2838, 0.9439, 0.8825], ["O", 0.6085, 0.6303, 0.5028], ["O", 0.7903, 0.6001, 0.711], ["O", 0.9485, 0.4174, 0.2737], ["Tm", 0.1791, 0.3093, 0.6962], ["O", 0.5185, 0.8344, 0.6596], ["O", 0.8404, 0.7335, 0.0197], ["O", 0.7256, 0.2356, 0.5374], ["Ta", 0.1132, 0.7752, 0.6757], ["O", 0.827, 0.8967, 0.2968], ["O", 0.9599, 0.2192, 0.1021], ["Ta", 0.0738, 0.2993, 0.2095], ["O", 0.1901, 0.4062, 0.3531], ["O", 0.4286, 0.2688, 0.9604], ["Tm", 0.6876, 0.5404, 0.3362], ["O", 0.1281, 0.6553, 0.8048], ["O", 0.2106, 0.1878, 0.8733], ["O", 0.3245, 0.2892, 0.5541], ["O", 0.5673, 0.3198, 0.7412], ["O", 0.2858, 0.7628, 0.6548], ["O", 0.7699, 0.1222, 0.2815], ["Tm", 0.9451, 0.5896, 0.1142], ["O", 0.3486, 0.8488, 0.4068], ["O", 0.7118, 0.8111, 0.8054], ["O", 0.5751, 0.6746, 0.2375], ["O", 0.8597, 0.4964, 0.9513], ["Tm", 0.9746, 0.5158, 0.7658], ["O", 0.0522, 0.925, 0.3463], ["Tm", 0.5168, 0.2075, 0.5774], ["Tm", 0.1992, 0.8259, 0.2651], ["Tm", 0.3225, 0.0976, 0.0218], ["O", 0.5338, 0.3872, 0.4873], ["Ta", 0.4632, 0.6486, 0.0763], ["Tm", 0.4457, 0.6892, 0.395], ["O", 0.6748, 0.3717, 0.2436], ["Tm", 0.8108, 0.2898, 0.3585], ["O", 0.2871, 0.9612, 0.1605], ["Tm", 0.6412, 0.0978, 0.1292], ["O", 0.345, 0.5632, 0.5291], ["Ta", 0.3612, 0.418, 0.4495], ["O", 0.8371, 0.3332, 0.7322], ["O", 0.0065, 0.6904, 0.5707], ["Tm", 0.5093, 0.3631, 0.1283], ["O", 0.3545, 0.5016, 0.0635], ["O", 0.5847, 0.9475, 0.2513], ["O", 0.8149, 0.4649, 0.4724], ["O", 0.9047, 0.103, 0.8376], ["O", 0.5193, 0.0404, 0.9637], ["O", 0.5604, 0.6074, 0.7503], ["Tm", 0.8783, 0.2983, 0.9357], ["O", 0.6878, 0.1103, 0.7443], ["O", 0.4422, 0.1021, 0.7327], ["O", 0.1153, 0.6974, 0.1101], ["Tm", 0.1633, 0.8069, 0.9606], ["Tm", 0.233, 0.3679, 0.9609], ["Ta", 0.5506, 0.1919, 0.8528], ["O", 0.5229, 0.0395, 0.4838], ["O", 0.0369, 0.9541, 0.0248], ["O", 0.3487, 0.6992, 0.2091], ["O", 0.4226, 0.4803, 0.2939], ["Tm", 0.3577, 0.9487, 0.5852]]}, "run_times": ["r²SCAN and HSE06 on the channel's crystal in our DFT code (8 atoms): 8 s on 16 vCPUs (Intel Xeon).", "melt, quench and vibrations of the glass with PET-MAD, 6 runs (97 atoms): 732 to 1,465 s each on 4 vCPUs (AMD EPYC, Intel Xeon).", "r²SCAN relaxation of the glass in our DFT code, 6 runs (97 atoms): 130 to 481 s each on 16 vCPUs (AMD EPYC, Intel Xeon).", "levels of the glass in our DFT code, once with HSE06 and twice with dielectric-dependent PBE0, 6 runs (97 atoms): 181 to 296 s each on 16 vCPUs (AMD EPYC).", "melt and quench of the insulator on the channel with PET-MAD, 10 runs (272 atoms): 606 to 1,728 s each on 16 vCPUs (AMD EPYC, Intel Xeon).", "r²SCAN relaxation of the stack in our DFT code, 10 runs (368 atoms): 291 to 757 s each on 16 vCPUs (Intel Xeon)."]}